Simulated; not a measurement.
{"formula": "Ho5Ni2In4", "space_group": "Pbam", "property": "relaxed structure and formation energy", "method": {"name": "r²SCAN", "program": "our DFT code", "known_error": "On compounds of trivalent lanthanides with 4f in the core in our tests, it missed measured volumes by 1.5% and five formation enthalpies by 0.1 eV per atom on average. Its competing phases and elements may have used any of our builds. Put on one zero, their energies agreed within 0.13 meV per atom in nine of ten, but about one magnetic run in fifty ended in another state."}, "notes": ["A learned potential took the relaxation's first steps, and DFT finished it. No distortion of lower symmetry was looked for, except any that an order of spins or orbitals brings, so the crystal may be unstable against one.", "The hull is built from a list of measured and predicted phases of these elements, in the same method. Most of those were relaxed by a learned potential and then loosely by DFT, which in a few left the potential's cell as it was.", "The states at the Fermi level are averaged over about 0.1 eV.", "A label such as Ho1 counts that element's sites, in the structure's order.", "Our list of phases has no other structure of this formula, so none was compared.", "Ho is calculated as trivalent, with its 4f electrons held in the core, so their moment and levels are left out. Its PAW file is pslibrary's, regenerated with an added f projector that was set by agreement with VASP.", "Holding 4f in the core leaves false steps in formation energy from one lanthanide to the next. The energy above the hull mostly cancels these steps. A frozen 4f shell overstates the lanthanides' contraction."], "structure": {"cell": {"a": 7.885, "b": 17.77, "c": 3.569}, "sites": [["Ho", "2a", 0, 0, 0], ["Ho", "4g", 0.116, 0.4124, 0], ["Ho", "4g", 0.2463, 0.222, 0], ["Ni", "4h", 0.0256, 0.3045, 0.5], ["In", "4h", 0.0719, 0.8479, 0.5], ["In", "4h", 0.2069, 0.5701, 0.5]], "relaxed_in": "r²SCAN", "before_relaxation": {"source": "a calculated one from the Materials Project", "space_group": "Pbam", "cell": {"a": 7.879, "b": 17.761, "c": 3.58}, "sites": [["Ho", "2a", 0, 0, 0], ["Ho", "4g", 0.1155, 0.4128, 0], ["Ho", "4g", 0.2457, 0.2215, 0], ["Ni", "4h", 0.0261, 0.3047, 0.5], ["In", "4h", 0.0726, 0.8476, 0.5], ["In", "4h", 0.2072, 0.5697, 0.5]]}}, "values": {"formation_energy_eV_per_atom": -0.623, "energy_above_hull_meV_per_atom": 1, "band_gap_eV": 0.0, "states_at_fermi_level_per_eV_per_atom": 0.6, "unenhanced_sommerfeld_coefficient_mJ_per_K2_per_mol_of_atoms": 1.42, "density_g_per_cm3": 9.3, "volume_Å3_per_atom": 22.73, "magnetic_order_without_4f_moments": "none", "dimensions_of_bonding": 3, "is_polar": false, "nearest_neighbours_Å": {"Ho–Ni": 2.71, "Ni–In": 2.82, "Ho–In": 3.13}, "neighbours": {"Ho1": "8 In (4 at 3.17 and 4 at 3.29 Å) and 4 Ho (2 at 3.40 and 2 at 3.57 Å) [cuboctahedron]", "Ho2": "2 Ni at 2.71 Å (82° apart), 6 In (2 at 3.13, 2 at 3.25 and 2 at 3.40 Å) and 5 Ho at 3.40 to 3.61 Å", "Ho3": "4 Ni (2 at 2.87 and 2 at 2.89 Å), 6 In (2 at 3.20, 2 at 3.26 and 2 at 3.32 Å) and 3 Ho (1 at 3.54 and 2 at 3.57 Å)", "Ni": "6 Ho (2 at 2.71, 2 at 2.87 and 2 at 2.89 Å) and 3 In (1 at 2.82, 1 at 2.88 and 1 at 3.27 Å)", "In1": "2 Ni at 2.82 and 3.27 Å, 8 Ho at 3.20 to 3.32 Å and 3 In (1 at 3.23 and 2 at 3.57 Å)", "In2": "1 Ni at 2.88 Å, 8 Ho at 3.13 to 3.40 Å and 3 In (1 at 3.23 and 2 at 3.57 Å) [distorted anticuboctahedron]"}, "shortest_distances_of_other_pairs_Å": {"Ni–Ni": 3.57}, "lowest_mixture_of_other_formulas": [{"formula": "Ho11Ni4In9", "space_group": "Cmmm", "share_of_atoms": 0.935, "formation_energy_eV_per_atom": -0.627, "structure_is_by_analogy": true}, {"formula": "Ho2Ni2In", "space_group": "Cmmm", "share_of_atoms": 0.065, "formation_energy_eV_per_atom": -0.579, "structure_is_from": "the Materials Project"}], "energy_above_that_mixture_meV_per_atom": 1}, "measured": ["The measured Néel temperature of its Ho atoms is 31 K (quoted by Baran et al., Journal of Alloys and Compounds, 2021). The calculation holds the 4f electrons of Ho in the core, and so leaves out their moments."], "notes_on_the_results": {"notes": ["The formation energy is relative to hcp Ho (taken without spin, though weak 5d moments would lower that metal by about 20 meV per atom in r²SCAN with 4f frozen), ferromagnetic fcc Ni and tetragonal In.", "The relaxed crystal is itself among the listed phases, one from the Materials Project, and the Materials Project or the COD lists a sample in its space group.", "No lower state came from starting with parallel or opposed spins."]}, "run_times": {"relaxation_and_ground_state": ["The learned potential PET-OMat, first guess at the structure, which DFT may not use (22 atoms): 13 s on 4 vCPUs (AMD EPYC).", "Our DFT code, r²SCAN single point, 4 runs (22 atoms): from 32 s (80 k-points, light settings) to 60 s (20 k-points, spin-polarised) on 4 vCPUs (AMD EPYC), summing to 2.7 min.", "Our DFT code, r²SCAN single point, 8 runs: from 24 s (22 atoms, 60 k-points, spin-polarised, light settings) to 1.8 min (44 atoms, 40 k-points, spin-polarised, light settings) on 16 vCPUs (AMD EPYC), summing to 6.6 min.", "Our DFT code, r²SCAN relaxation (22 atoms, 96 k-points, 4 steps): 28 s on 16 vCPUs (AMD EPYC).", "Our DFT code, r²SCAN single point with band energies (22 atoms, 96 k-points, bands at 118 k-points): 49 s on 16 vCPUs (AMD EPYC).", "Together these used 2.3 vCPU-hours."]}}